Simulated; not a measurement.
{"formula": "CsBaCuBr4", "space_group": "P2_1/m", "property": "effective masses", "method": {"name": "r²SCAN+rVV10 without spin–orbit coupling or phonons, as the bare bands' conductivity masses, averaged over each edge's carriers at 300 K", "program": "The DFT code and BoltzTraP2 26.3.1", "known_error": "We have no test on bands as narrow as its holes', whose masses depend strongly on the functional, and whose real carriers often hop as small polarons, while in our tests the electrons' masses of 12 semiconductors were 8% off HSE06's."}, "notes": ["A carrier's mass is the harmonic mean over directions.", "The distance to the next band is the least at one k-point, among the states within 0.1 eV of the edge.", "Coordinates of k are in the reciprocal axes of the conventional cell.", "The remaining notes are on the crystal's structure and ground state.", "r²SCAN binds monovalent Cu in halides too weakly against divalent Cu and the metal, by 0.3 to 0.5 eV for each Cu atom in our tests against measurement. So it makes the real CuCl, CuBr and CuI unstable, and halides with less Cu too stable.", "r²SCAN+rVV10 puts Cu's and Ag's filled d levels too high, so such a compound's gap is typically 1 to 2 eV too narrow, and can close."], "values": {"electron_mass_mₑ": 0.41, "electron_masses_by_direction_mₑ": {"along b": 0.35, "at 9° from c": 0.39, "at 9° from the normal to the bc plane": 0.51}, "electron_density_of_states_mass_mₑ": 0.4, "effective_density_of_conduction_states_at_300_K_per_cm3": 6.3e+18, "conduction_bottom_at": "Γ", "distance_to_the_next_conduction_band_eV": 0.55, "hole_mass_mₑ": 4.9, "hole_masses_by_direction_mₑ": {"along b": 1.9, "along [10−1]": 20, "at 24° from the normal to the bc plane": 33}, "hole_density_of_states_mass_mₑ": 7.5, "effective_density_of_valence_states_at_300_K_per_cm3": 5.1e+20, "valence_top_at": "zone-boundary point k = (0.5, 0, 0)", "distance_to_the_next_valence_band_eV": 0.0}, "structure": {"cell": {"a": 6.577, "b": 7.492, "c": 10.254, "beta": 114.02}, "sites": [["Cs", "2e", 0.2178, 0.25, 0.4272], ["Ba", "2e", 0.2815, 0.25, 0.9502], ["Cu", "2e", 0.6833, 0.25, 0.7964], ["Br", "2e", 0.8654, 0.25, 0.6383], ["Br", "2e", 0.8847, 0.25, 0.0568], ["Br", "4f", 0.4438, 0.5129, 0.7587]], "relaxed_in": "r²SCAN+rVV10", "starting_structure": "a calculated one from the Alexandria database"}, "ground_state": {"method": "r²SCAN+rVV10", "program": "dft", "energy_above_hull_meV_per_atom": 8, "magnetic_order": "none"}, "run_times": {"this_property": ["r²SCAN+rVV10 single point with band energies, 6 runs (14 atoms, 24 k-points): from 9 s (bands at 199 k-points) to 27 s (bands at 320 k-points) on 16 vCPUs, summing to 1.7 min.", "BoltzTraP2, band interpolation and Boltzmann transport (14 atoms, 7 bands, 345 irreducible k-points): 20 s on 4 vCPUs (AMD EPYC).", "Together these used 29 vCPU-minutes."]}}